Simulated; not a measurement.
{"formula": "BiMgIn2O6", "space_group": "R3", "property": "band gap", "method": {"name": "HSE06, without phonons or spin–orbit coupling, but for the values that name the coupling", "program": "dft", "known_error": "We have no test on such magnets, and in our tests on 44 magnetic insulators of 3d metals HSE06 missed the measured gap by 0.7 eV on average."}, "notes": ["Whether the gap is direct is judged in the zone of the magnetic cell, which is twice as large as the crystal's primitive cell and folds its bands.", "That is with the moments along c, and is only an estimate, since a magnet's band edges may be other states in the two methods.", "The remaining notes are on the crystal's structure and ground state.", "r²SCAN can choose the wrong magnetic order, or give one to a crystal that really has none."], "caution": "The crystal's structure or ground state is in some doubt; see the notes after the results.", "structure": {"cell": {"a": 5.525, "c": 14.548}, "sites": [["Bi", "3a", 0, 0, 0], ["Mg", "3a", 0, 0, 0.4959], ["In", "3a", 0, 0, 0.2808], ["In", "3a", 0, 0, 0.7862], ["O", "9b", 0.0132, 0.2927, 0.392], ["O", "9b", 0.0357, 0.6729, 0.5567]], "relaxed_in": "r²SCAN", "starting_structure": "a calculated one from the Alexandria database"}, "values": {"band_gap_eV": 0.78, "gap_type": "indirect", "least_direct_gap_eV": 1.17, "band_gap_with_spin_orbit_eV": 0.77, "sizes_of_the_largest_moments_within_atomic_spheres_μB": {"O": 0.18, "Bi": 0.12}}, "ground_state": {"method": "r²SCAN", "program": "dft", "energy_above_hull_meV_per_atom": 82, "band_gap_eV": 0.13, "band_gap_with_spin_orbit_eV": 0.12, "magnetic_order": "antiferromagnetic"}, "notes_on_the_results": {"notes": ["The gap with spin–orbit coupling is HSE06's, less the 0.01 eV that the coupling takes from the gap in r²SCAN on this structure.", "The coupling changes the ground state's gap by at most a third, and on average narrows its direct gaps by under a third of the least one, so the bands are taken not to be inverted by it.", "The remaining notes are on the crystal's structure and ground state.", "By the formula's charges, its Bi has a partly filled s shell, so in the real crystal those ions may split into two valences, and have no moments. In our tests the lowest forms of BaBiO₃, SrBiO₃ and BiO₂ had two Bi sites and no moments."]}, "run_times": {"this_property": ["HSE06 single point with band energies, 2 runs (20 atoms, 32 k-points, spin-polarised): 49 s (bands at 1 k-point) and 81 s (bands at 3 k-points) on 16 vCPUs (AMD EPYC)."]}}